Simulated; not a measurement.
{"material": "amorphous B₆₀H₁₈C₁₄N₈ at 1.770 g/cm³", "family": "covalent amorphous films", "design": {"base": "B", "second": "H", "second_percent": 18, "third": "N", "third_percent": 8, "fourth": "C", "fourth_percent": 14, "packing": 70}, "nominal_atomic_percent": {"B": 60.0, "C": 14.0, "H": 18.0, "N": 8.0}, "method": "One cell of this glass, which learned potentials quenched from the melt and DFT then relaxed. One cell's values scatter about the glass's. Springs hindered gas molecules from forming while it was hot, and where there is Si they also hinder any O from bonding to C or H. The density is an input. So fast a quench leaves far more dangling bonds than a real film has, and the composition may really crystallise or unmix. VASP then calculated the cells in r²SCAN+rVV10 at one k-point, without spin. A cell counts as relaxed if no force is over 0.15 eV/Å. A learned potential proposes how the ions follow a strain or a field, and directions in which it slides are pinned. That can leave one cell's modulus a fifth too high. The moduli are Voigt's averages, an upper bound. Neighbours are counted within 0.4 Å of the sum of their covalent radii but not across four-membered rings, and their means are over the atoms other than hydrogen. The mean bond length averages each kind of bond's median, and leaves out bonds to hydrogen. The formation energy is from the elements' crystals and molecules, whose runs had their own cutoff and k-meshes, with no correction. The electrons' responses are plain r²SCAN's. The spectrum is of independent electrons on a finer mesh, with the empty bands raised by HSE06's shift. The index is at 633 nm, from ε∞ in a finite field, with that spectrum's dispersion. A defect's absorption can pull a cell's index below √ε∞.", "check_against_measurements": {"summary": "Against measurements on deposited films, at their measured densities, this method's mean error, and its root-mean-square error in a change, were: Young's modulus 15% high and 31% (9 cases, and 4 with no value); index 31% high and 76% (10 cases, and 7 with no value); dielectric constant κ 4% low and 23% (13 cases, and 1 with no value). Over amorphous materials of all sorts, they were 1% high and 2% for 50 bond lengths, and 1% high and 13% for 53 coordination numbers. The index did no better than predicting no change. No formation energy or thermal conductivity was compared.", "properties": {"Young's modulus": {"bar": "missed, with an error in a change of 31%, against a bar of 22% and 143% for predicting no change", "least_change_taken_as_resolved": "37%"}, "dielectric constant κ": {"bar": "missed, with an error in a change of 23%, against a bar of 15% and 40% for predicting no change", "least_change_taken_as_resolved": "27%"}, "mean bond length": {"bar": "missed, with an error in a change of 2.7% among films, against a bar of 2% and 22% for predicting no change", "least_change_taken_as_resolved": "4%"}, "mean coordination number": {"bar": "missed, with an error in a change of 13% (15% among films), against a bar of 10% and 69% for predicting no change", "least_change_taken_as_resolved": "17%"}}, "failed": {"refractive index": "an error in a change of 76%, against a bar of 3.5% and 18% for predicting no change"}}, "atoms_in_the_cell": {"B": 67, "C": 16, "H": 20, "N": 9}, "density_g_per_cm3": 1.77, "youngs_modulus_gpa": 147.961, "mean_coordination": 4.489, "mean_bond_length_angstrom": 1.697, "formation_energy_ev_per_atom": 0.043, "pressure_gpa": -4.782, "bulk_modulus_gpa": 95.453, "shear_modulus_gpa": 59.583, "hse06_gap_between_levels_at_gamma_ev": 0.597, "failures": ["It gave no response to a field. Its ε∞ was very uneven or far too large, as a level in the gap can make it, and is left out."], "structure_from_the_learned_potential": {"cubic_cell_side_angstrom": 9.99, "positions_angstrom": {"B": [[1.584, 0.613, 4.023], [3.346, 4.874, 5.292], [2.734, 7.131, 9.021], [7.026, 5.953, 0.49], [7.877, 7.046, 1.585], [4.229, 1.352, 4.249], [2.39, 3.116, 4.072], [3.797, 3.747, 1.97], [6.684, 4.425, 9.628], [2.563, 9.638, 0.547], [6.097, 0.195, 1.826], [6.767, 4.499, 1.455], [8.414, 1.695, 4.453], [0.932, 1.541, 7.465], [8.215, 8.326, 2.663], [4.256, 8.223, 2.606], [8.355, 5.272, 9.525], [3.758, 8.432, 7.177], [5.102, 1.544, 2.563], [5.739, 4.873, 2.722], [5.695, 1.712, 0.917], [6.674, 7.631, 0.402], [3.89, 5.886, 3.609], [8.551, 1.66, 7.144], [2.216, 6.515, 6.653], [0.924, 5.038, 4.802], [3.951, 2.198, 1.387], [4.029, 9.047, 9.787], [9.017, 7.24, 4.984], [3.355, 8.136, 1.137], [4.979, 9.945, 4.894], [0.636, 8.682, 3.787], [9.419, 4.324, 0.611], [9.966, 1.156, 3.644], [5.453, 0.111, 0.094], [3.889, 3.952, 3.858], [8.199, 3.527, 9.315], [8.177, 8.607, 0.934], [6.822, 2.781, 4.656], [7.492, 8.23, 7.263], [5.232, 2.694, 3.945], [0.785, 5.694, 8.786], [6.29, 9.52, 7.52], [4.892, 9.434, 6.419], [7.024, 8.528, 8.958], [6.288, 0.199, 5.92], [7.402, 1.485, 5.884], [8.625, 0.047, 3.609], [8.7, 4.603, 5.165], [4.661, 9.882, 3.114], [2.898, 9.385, 2.447], [6.989, 2.95, 0.656], [8.343, 5.421, 1.38], [8.286, 3.753, 1.981], [3.343, 1.133, 2.643], [1.81, 5.877, 1.036], [1.042, 3.272, 9.782], [5.258, 8.468, 1.028], [8.728, 2.659, 0.727], [3.831, 0.974, 9.894], [2.495, 1.261, 1.091], [8.242, 3.378, 3.695], [5.512, 1.849, 5.51], [3.076, 8.036, 4.746], [9.834, 2.837, 3.964], [8.778, 6.781, 7.483], [9.085, 0.782, 2.053]], "C": [[1.164, 2.123, 0.944], [9.717, 0.588, 7.211], [9.299, 5.98, 8.518], [5.46, 4.464, 8.622], [9.763, 1.446, 0.844], [1.028, 4.801, 0.111], [4.186, 5.05, 2.422], [7.724, 9.816, 2.111], [2.051, 9.065, 3.887], [8.307, 7.515, 6.326], [9.198, 8.461, 3.902], [7.298, 4.259, 4.687], [8.962, 2.759, 8.225], [9.56, 5.816, 4.554], [6.411, 5.321, 4.119], [0.471, 2.819, 8.284]], "H": [[3.609, 1.445, 8.824], [9.138, 4.032, 6.126], [1.55, 9.344, 9.984], [7.017, 6.204, 3.94], [9.643, 0.022, 8.159], [4.564, 4.869, 9.1], [9.798, 9.844, 6.413], [2.022, 1.402, 7.001], [1.127, 2.744, 1.844], [9.693, 0.785, 9.972], [0.794, 3.649, 7.615], [5.688, 5.098, 7.762], [4.178, 4.874, 6.145], [5.71, 5.631, 4.896], [1.567, 5.928, 2.213], [7.223, 7.46, 2.766], [5.207, 3.475, 8.237], [9.146, 8.771, 0.258], [9.45, 5.772, 3.459], [4.967, 2.362, 6.438]], "N": [[1.948, 6.349, 8.07], [6.332, 9.781, 8.904], [2.701, 1.629, 4.015], [3.629, 8.202, 8.572], [2.626, 6.947, 0.474], [3.892, 7.295, 3.776], [1.062, 3.637, 4.22], [2.039, 5.435, 5.618], [2.952, 7.688, 6.191]]}}, "structure_relaxed_by_dft": {"cubic_cell_side_angstrom": 9.99, "positions_angstrom": {"B": [[1.556, 0.608, 4.025], [3.297, 4.789, 5.359], [2.757, 7.117, 9.02], [7.0, 5.913, 0.469], [7.878, 7.006, 1.584], [4.204, 1.391, 4.253], [2.37, 3.134, 3.916], [3.667, 3.677, 2.191], [6.645, 4.416, 9.601], [2.61, 9.698, 0.419], [6.093, 0.157, 1.842], [6.737, 4.494, 1.473], [8.316, 1.73, 4.436], [0.979, 1.676, 7.403], [8.19, 8.269, 2.686], [4.291, 8.324, 2.63], [8.334, 5.225, 9.49], [3.8, 8.365, 7.15], [5.081, 1.554, 2.591], [5.764, 4.882, 2.768], [5.635, 1.71, 0.892], [6.635, 7.569, 0.425], [3.903, 6.065, 3.43], [8.597, 1.563, 7.189], [2.195, 6.491, 6.659], [0.901, 5.022, 4.75], [3.899, 2.196, 1.442], [4.073, 9.018, 9.756], [9.019, 7.218, 4.99], [3.411, 8.151, 1.118], [4.959, 0.051, 4.967], [0.641, 8.649, 3.782], [9.411, 4.281, 0.627], [9.941, 1.159, 3.588], [5.515, 0.101, 0.094], [3.914, 3.932, 3.942], [8.16, 3.47, 9.318], [8.156, 8.576, 0.965], [6.81, 2.789, 4.69], [7.534, 8.185, 7.311], [5.214, 2.694, 3.973], [0.783, 5.723, 8.816], [6.331, 9.489, 7.522], [4.953, 9.36, 6.416], [7.02, 8.426, 8.99], [6.295, 0.252, 5.912], [7.446, 1.465, 5.89], [8.67, 9.988, 3.625], [8.699, 4.603, 5.236], [4.61, 9.92, 3.173], [2.9, 9.422, 2.489], [6.944, 2.933, 0.675], [8.348, 5.371, 1.407], [8.25, 3.689, 1.986], [3.315, 1.105, 2.627], [1.812, 5.915, 1.065], [0.992, 3.334, 9.784], [5.258, 8.46, 1.007], [8.732, 2.63, 0.716], [3.937, 1.004, 9.885], [2.497, 1.271, 0.999], [8.213, 3.31, 3.703], [5.504, 1.844, 5.53], [3.044, 8.051, 4.765], [9.847, 2.827, 3.779], [8.715, 6.945, 7.587], [9.115, 0.756, 2.019]], "C": [[1.153, 2.113, 0.882], [9.849, 0.591, 7.172], [9.264, 6.014, 8.549], [5.414, 4.492, 8.612], [9.773, 1.38, 0.794], [1.037, 4.858, 0.132], [4.197, 4.999, 2.529], [7.728, 9.783, 2.133], [2.041, 9.054, 3.914], [8.311, 7.524, 6.295], [9.201, 8.444, 3.899], [7.315, 4.252, 4.719], [8.905, 2.691, 8.257], [9.552, 5.806, 4.569], [6.428, 5.334, 4.149], [0.421, 2.884, 8.25]], "H": [[3.746, 1.497, 8.813], [9.167, 3.969, 6.142], [1.627, 9.35, 9.823], [7.018, 6.243, 4.008], [9.893, 0.025, 8.124], [4.478, 4.689, 9.149], [9.949, 9.854, 6.367], [2.073, 1.645, 6.905], [1.108, 2.701, 1.811], [9.667, 0.771, 9.888], [0.679, 3.79, 7.659], [5.551, 5.306, 7.891], [4.165, 4.94, 6.17], [5.71, 5.612, 4.931], [1.588, 5.973, 2.252], [7.229, 7.433, 2.829], [5.277, 3.569, 8.041], [9.125, 8.719, 0.281], [9.358, 5.745, 3.48], [4.927, 2.317, 6.466]], "N": [[1.919, 6.35, 8.083], [6.406, 9.747, 8.919], [2.66, 1.642, 3.978], [3.666, 8.157, 8.551], [2.655, 6.961, 0.493], [3.94, 7.377, 3.789], [1.045, 3.675, 4.078], [2.016, 5.389, 5.624], [2.93, 7.662, 6.185]]}}, "run_times": ["melt and quenches on learned NEPs in LAMMPS, and an anneal on PET-MAD-S 1.6, 6 runs (111 to 116 atoms): 6,182 to 8,111 s each on 4 vCPUs (AMD EPYC).", "r²SCAN+rVV10 relaxation in VASP, 6 runs (111 to 116 atoms): 539 to 1,444 s each on 16 vCPUs (AMD EPYC, Intel Xeon).", "r²SCAN response to a field in VASP, 3 runs (112 to 116 atoms): 675 to 1,820 s each on 16 vCPUs (AMD EPYC, Intel Xeon).", "a step, with no result: 3,160 s on 16 vCPUs (Intel Xeon).", "r²SCAN+rVV10 elastic constants in VASP, with no result: 527 s on 16 vCPUs (AMD EPYC).", "HSE06 levels in VASP, 4 runs (112 to 116 atoms): 68 to 119 s each on 16 vCPUs (AMD EPYC).", "r²SCAN optical spectrum in VASP, 4 runs (112 to 116 atoms): 201 to 490 s each on 16 vCPUs (AMD EPYC, Intel Xeon).", "r²SCAN+rVV10 force constants in VASP, 2 runs (112 to 116 atoms): 443 to 798 s each on 16 vCPUs (AMD EPYC).", "r²SCAN+rVV10 elastic constants in VASP, 5 runs (111 to 116 atoms): 936 to 1,240 s each on 16 vCPUs (AMD EPYC, Intel Xeon).", "r²SCAN response to a field in VASP, with no result: 87 s on 16 vCPUs (AMD EPYC)."]}